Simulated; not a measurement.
{"formula": "La12Co5Pd", "space_group": "C2/m", "property": "electric field gradients and quadrupole couplings", "method": {"name": "r²SCAN+rVV10", "program": "our DFT code", "known_error": "In our tests on 74 crystals, none a known magnet or with a U, 83 quadrupole couplings lay typically 10% from the measured ones, but small ones can be far off, and in four salts with nearly degenerate d orbitals Fe's Mössbauer splittings were mostly 1.6 to 3 times too large."}, "notes": ["The gradients are for atoms at rest. Vzz is the tensor's principal value of largest size. A coupling is the size of eQVzz/h, for the isotope's tabulated quadrupole moment Q (Stone, IAEA, INDC(NDS)-0833, 2021). A site's number counts its element's sites in the structure's order.", "The gradient at Pd is what is left of large parts that cancel. In our repeats of gradients over 0.3 × 10²¹ V/m² that passed our other checks, our DFT code's and VASP's sizes differed by over a quarter at 3 of 36 sites of Pd and 12 of 55 of Pt.", "The gradients are those of the magnetic state, whose order, uneven filling of the orbitals or slight distortion can give a site a gradient or an asymmetry that the structure's symmetry forbids. Where it makes a site's atoms differ, the largest is given. An NQR line leaves out the hyperfine field of that order, which would split it.", "The remaining notes are on the crystal's structure and ground state.", "r²SCAN puts the magnetic metals Cr, Fe and Co too low in energy beside many of their compounds, so one that has been made can seem unstable, most of all where that element is among its competing phases."], "caution": "Some of these results are doubtful; see the notes after them.", "structure": {"cell": {"a": 7.082, "b": 12.27, "c": 12.79, "beta": 100.42}, "sites": [["La", "4i", 0.108, 0, 0.3792], ["La", "4i", 0.3013, 0, 0.8856], ["La", "8j", 0.1382, 0.3235, 0.3796], ["La", "8j", 0.2029, 0.1651, 0.1121], ["Co", "2a", 0, 0, 0], ["Co", "4g", 0, 0.3341, 0], ["Co", "4h", 0, 0.1668, 0.5], ["Pd", "2d", 0, 0.5, 0.5]], "relaxed_in": "r²SCAN+rVV10", "starting_structure": "a calculated one from the Alexandria database"}, "values": {"sites": {"La1": {"Vzz_1e21_V_per_m2": 3.99, "asymmetry": 0.79, "isotope": "139La", "quadrupole_coupling_size_MHz": 19.9, "highest_NQR_line_MHz": 3.97}, "La2": {"Vzz_1e21_V_per_m2": 6.62, "asymmetry": 0.05, "isotope": "139La", "quadrupole_coupling_size_MHz": 33.0, "highest_NQR_line_MHz": 7.06}, "La3": {"Vzz_1e21_V_per_m2": 4.23, "asymmetry": 0.7, "isotope": "139La", "quadrupole_coupling_size_MHz": 21.1, "highest_NQR_line_MHz": 4.28}, "La4": {"Vzz_1e21_V_per_m2": 6.6, "asymmetry": 0.15, "isotope": "139La", "quadrupole_coupling_size_MHz": 32.9, "highest_NQR_line_MHz": 7.03}, "Co1": {"Vzz_1e21_V_per_m2": -1.86, "asymmetry": 0.38, "Vzz_axis": "at 85° to its shortest bond (to La)", "isotope": "59Co", "quadrupole_coupling_size_MHz": 18.9, "highest_NQR_line_MHz": 4.0}, "Co2": {"Vzz_1e21_V_per_m2": -0.75, "asymmetry": 0.01, "Vzz_axis": "at 55° to its shortest bond (to La)", "isotope": "59Co", "quadrupole_coupling_size_MHz": 7.61, "highest_NQR_line_MHz": 1.63}, "Co3": {"Vzz_1e21_V_per_m2": 0.39, "asymmetry": 0.43, "Vzz_axis": "towards a neighbouring La", "isotope": "59Co", "quadrupole_coupling_size_MHz": 4.0, "highest_NQR_line_MHz": 0.84}, "Pd": {"Vzz_1e21_V_per_m2": -1.55, "asymmetry": 0.12, "isotope": "105Pd", "quadrupole_coupling_size_MHz": 24.8, "highest_NQR_line_MHz": 7.42}}}, "ground_state": {"method": "r²SCAN+rVV10", "program": "our DFT code", "energy_above_hull_meV_per_atom": 121, "magnetic_order": "ferromagnetic", "kind_of_order_is_decided_in_this_method": false}, "notes_on_the_results": {"notes": ["At Co1, a coarser mesh of k-points changes the gradient by 6%.", "At Co2, a coarser mesh of k-points changes the gradient by 15%.", "At Co3, a coarser mesh of k-points changes the gradient by 22%.", "By Löwdin's projections, Co1's d orbitals hold 8.02 electrons, and dxy + dx²−y² − (dxz + dyz)/2 − dz² is 0.00, with z along the axis of Vzz; Co2's d orbitals hold 8.02 electrons, and dxy + dx²−y² − (dxz + dyz)/2 − dz² is 0.00, with z along the axis of Vzz; Co3's d orbitals hold 8.01 electrons, and dxy + dx²−y² − (dxz + dyz)/2 − dz² is 0.00, with z along the axis of Vzz. These counts move charge from anions to cations, so they compare only between sites with like neighbours, and to about 0.03 electron. A positive imbalance makes Vzz more positive, but uneven p orbitals, which aren't counted, often outweigh it.", "At La1, La2, La3, La4 and Pd, a coarser mesh of k-points may change the gradient by up to a quarter, or by 0.04 × 10²¹ V/m² where it is small.", "The remaining notes are on the crystal's structure and ground state.", "The magnetic order is undecided, since a rougher run with opposed spins, which are slight within the atomic spheres, ended near or below parallel spins and wasn't followed up. DFT often gives a metal weak moments that the real one lacks, so this one's may not be real."]}, "run_times": {"this_property": ["Our DFT code, r²SCAN+rVV10 single point with electric field gradients (18 atoms, 405 k-points, spin-polarised): 18 min on 32 vCPUs (AMD EPYC).", "Our DFT code, r²SCAN+rVV10 single point with electric field gradients (18 atoms, 196 k-points, spin-polarised): 26 min on 16 vCPUs (Intel Xeon).", "Our DFT code, r²SCAN+rVV10 single point, 2 runs (18 atoms, 196 k-points, spin-polarised): 7.0 to 10 min each on 16 vCPUs.", "Together these used 21 vCPU-hours."]}}